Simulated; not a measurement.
{"material": "amorphous SiO₂/largely crystalline HfO₂ with an oxide layer of 50% Ta and 50% Tl", "family": "dipole layers between amorphous silica and largely crystalline hafnia", "design": {"dopant": "Tl", "codopant": "Ta", "share": 50}, "added_cations_1e14_per_cm2": {"Ta": 3.63, "Tl": 3.63}, "method": "Learned potentials made this structure. NEP89 quenched the two films, and PET-MAD relaxed them, and then, with every mass set to 25 u, melted the middle of the stack at 5000 K, held it at 3200 K for 4.5 ps, cooled it to 1400 K in 9 ps and then to 100 K, and relaxed it. r²SCAN at 500 eV (PAW, Γ point, dipole correction) then relaxed it for up to 12 steps, towards 0.12 eV/Å. Atoms tagged 0 stayed where the potentials put them, and those tagged 2 moved as one body. The undoped stacks' and crystalline oxides' values were calculated beforehand in the DFT code, with the same PAW files. A threshold shift is the vacuum step of a blank, which is the same stack with a layer of HfO₂, less this stack's.", "check_against_measurements": "This method missed its check: for six elements, differences between mean shifts were 0.32 V off, where 0.25 was allowed and predicting no change gives 0.44. That supports a large change's direction, and not its size. The other quantities are unchecked. No measured shift was compared for Tl.", "limits": "There is no silicon channel, gate metal or fixed charge, and the layer was put at the interface by hand. The potentials have no explicit long-range electrostatics. PET-MAD's energies favour large dipoles more than r²SCAN's do, so it probably exaggerates differences between layers. The slab's free faces can set its gap. The melt's height is fixed by an assumed volume for each oxide, which the added thickness mostly repeats.", "note": "This is one small glass. Its step scatters from glass to glass by 0.6 to 1.2 V, depending on the layer, so only the mean of many is a prediction. A state's shares are as the DFT code divides it among the atoms, and another division would give other shares.", "zero_of_the_shifts": "The blank only adds HfO₂ to HfO₂, which should shift nothing, yet its vacuum step lies 0.26 ± 0.05 V from that of the stack with no layer, for an unknown cause. So the zero of these shifts is unsure by about that much, and those from the blank were mostly more negative than the measured ones.", "threshold_shift_of_all_cells_V": {"mean": -0.627, "standard_error": 0.073, "cells": 128, "mean_from_the_stack_with_no_layer": -0.362}, "r2SCAN": {"vacuum_step_hafnia_less_silica_eV": -0.459, "slab_gap_eV": 4.197, "highest_filled_state_shares": {"O": 0.73, "Si": 0.0, "Hf": 0.01, "Ta": 0.03, "Tl": 0.22}, "lowest_empty_state_shares": {"O": 0.38, "Si": 0.02, "Hf": 0.12, "Ta": 0.23, "Tl": 0.24}, "threshold_shift_V": -0.893, "largest_force_left_eV_per_angstrom": 0.099, "dopants": {"Ta": {"effective_coordination_number": 5.08, "oxygen_bond_angstrom": 1.959, "share_of_its_oxygens_on_Si": 0.25, "share_of_its_oxygens_on_Hf": 0.6}, "Tl": {"effective_coordination_number": 4.2, "oxygen_bond_angstrom": 2.794, "share_of_its_oxygens_on_Si": 0.56, "share_of_its_oxygens_on_Hf": 0.31}}, "Si_O_Si_bridges": 45, "oxygens_on_one_Si": 6, "O_O_bonds": 0}, "structure_from_the_learned_potentials": {"cell_angstrom": [10.5, 10.5, 29.0], "elements": "O O O O Si O O Si O Si O Si O O O O O Si Si O O Si Si Si O Si O O O Si O O O Si Si O O O Si O Si O O Si O Si O O Si O O O O O Si O O O O O O Si O Si Si O O O Si O O Si O O Hf O O O O O Hf O Hf Hf O O O Hf Hf O Hf Hf O O Hf Hf O O O O O O O O O Hf O O Hf Hf O O O O O O O Hf O O O Hf Hf Hf O Hf Hf O O O Hf O O O Hf O O O Hf O Hf O Hf O Ta O Tl Tl O O Tl O O O O Ta Ta O O O Ta Tl O O", "tags": "11101010110011101010101001111111010100000111000000000001100111001111000111221212221211212222211111112212122121221211212111211122221221122111212211111111111111111111", "positions_angstrom": [[1.224, 5.56, 14.04], [7.7, 8.11, 9.885], [9.664, 2.319, 12.08], [5.884, 2.443, 5.559], [0.701, 2.393, 11.588], [0.564, 1.267, 5.474], [7.229, 1.625, 12.303], [8.22, 1.629, 8.359], [8.85, 6.101, 9.561], [3.05, 6.044, 10.272], [4.979, 0.571, 7.324], [3.121, 4.092, 7.742], [9.128, 10.376, 11.344], [0.462, 9.228, 9.754], [1.148, 3.916, 11.8], [8.508, 2.124, 5.319], [2.461, 10.025, 14.33], [9.2, 8.319, 5.936], [1.638, 8.376, 9.045], [8.0, 7.351, 5.33], [5.436, 0.583, 10.031], [5.835, 0.018, 8.577], [10.288, 9.242, 11.236], [1.862, 1.843, 8.836], [3.276, 1.653, 5.69], [4.382, 8.055, 8.973], [8.286, 1.977, 9.918], [3.251, 4.843, 9.195], [2.955, 5.641, 11.831], [2.07, 4.733, 12.871], [9.666, 7.795, 11.614], [1.762, 6.92, 9.785], [7.012, 6.582, 7.607], [8.41, 6.993, 10.93], [3.934, 6.487, 6.229], [3.117, 9.045, 9.243], [9.583, 1.3, 7.556], [5.411, 6.386, 5.534], [4.66, 1.943, 6.509], [0.157, 7.94, 5.287], [6.974, 6.236, 6.006], [0.965, 9.433, 12.327], [3.177, 1.761, 9.792], [8.529, 1.386, 11.413], [1.915, 0.639, 7.744], [9.534, 1.0, 5.952], [1.792, 3.168, 7.874], [2.84, 7.321, 5.369], [8.152, 7.243, 8.567], [7.395, 0.229, 8.171], [2.162, 9.77, 5.484], [4.149, 7.168, 7.67], [7.429, 4.682, 5.688], [3.195, 5.057, 6.454], [1.643, 8.293, 5.866], [3.423, 10.388, 11.769], [4.408, 6.982, 10.2], [9.048, 9.944, 5.685], [7.467, 2.858, 7.601], [7.56, 6.23, 12.006], [4.703, 2.153, 11.941], [4.14, 1.064, 10.887], [4.41, 3.12, 7.598], [1.981, 0.748, 6.099], [5.836, 1.966, 13.108], [0.714, 1.926, 10.005], [5.657, 8.929, 8.648], [1.567, 1.445, 12.566], [7.337, 3.072, 5.993], [9.196, 7.953, 7.539], [1.437, 8.235, 7.463], [2.148, 10.447, 12.8], [3.898, 0.558, 19.57], [1.009, 3.141, 16.179], [2.302, 0.516, 23.285], [0.55, 6.914, 23.709], [3.96, 4.788, 16.134], [2.306, 9.762, 21.701], [7.571, 0.661, 19.782], [5.803, 9.77, 21.697], [9.301, 0.517, 23.283], [5.803, 7.243, 21.898], [9.327, 10.061, 19.536], [5.802, 0.52, 23.282], [7.585, 5.902, 19.906], [9.29, 3.451, 18.014], [5.802, 1.993, 21.892], [7.607, 2.141, 18.297], [7.553, 8.356, 22.181], [7.553, 4.474, 23.654], [5.802, 5.769, 23.286], [0.554, 3.102, 22.183], [4.054, 4.473, 23.658], [0.482, 3.334, 19.966], [7.578, 7.379, 18.512], [0.445, 2.175, 18.136], [6.871, 5.199, 15.617], [5.907, 6.256, 18.063], [0.51, 8.589, 19.988], [2.337, 8.444, 18.169], [0.552, 4.472, 23.654], [9.303, 7.238, 21.888], [4.214, 10.295, 16.578], [7.556, 6.916, 23.708], [7.562, 8.649, 20.096], [7.553, 3.106, 22.18], [2.302, 7.235, 21.895], [3.647, 7.83, 16.162], [4.051, 8.354, 22.185], [9.35, 4.809, 19.519], [7.553, 9.724, 23.656], [0.551, 9.722, 23.652], [7.509, 3.381, 19.978], [2.302, 1.985, 21.894], [9.294, 0.952, 17.941], [5.862, 0.96, 18.005], [4.05, 6.915, 23.713], [5.776, 4.758, 19.535], [9.304, 1.988, 21.894], [9.239, 8.657, 18.1], [4.159, 3.48, 20.112], [2.354, 4.504, 19.633], [4.052, 3.106, 22.183], [4.275, 7.503, 18.159], [4.113, 8.568, 20.023], [2.2, 9.883, 19.613], [2.302, 5.766, 23.287], [5.802, 4.521, 21.699], [4.052, 1.665, 23.709], [4.054, 9.723, 23.658], [3.758, 1.565, 17.768], [7.551, 1.667, 23.707], [9.3, 9.766, 21.698], [2.414, 3.034, 18.244], [5.793, 10.07, 19.617], [9.303, 4.515, 21.697], [0.552, 1.663, 23.712], [1.993, 0.46, 17.484], [0.41, 7.366, 18.052], [3.772, 5.859, 19.244], [9.302, 5.768, 23.28], [5.921, 8.714, 18.156], [0.553, 8.351, 22.18], [2.305, 4.514, 21.702], [2.069, 4.578, 15.661], [4.46, 2.224, 16.052], [6.308, 4.556, 10.78], [8.877, 3.75, 14.801], [0.723, 5.841, 19.473], [1.394, 5.89, 16.821], [6.033, 7.303, 14.371], [5.996, 3.612, 17.876], [5.937, 3.32, 13.968], [0.792, 8.49, 16.194], [7.013, 9.562, 15.819], [5.964, 0.489, 15.907], [2.49, 9.307, 16.146], [2.872, 3.836, 13.916], [9.19, 6.195, 17.946], [0.623, 0.674, 19.668], [5.649, 3.859, 15.902], [9.807, 7.303, 14.504], [5.573, 0.672, 14.029], [7.126, 2.122, 16.13]]}, "structure_after_r2SCAN": {"cell_angstrom": [10.5, 10.5, 29.0], "elements": "O O O O Si O O Si O Si O Si O O O O O Si Si O O Si Si Si O Si O O O Si O O O Si Si O O O Si O Si O O Si O Si O O Si O O O O O Si O O O O O O Si O Si Si O O O Si O O Si O O Hf O O O O O Hf O Hf Hf O O O Hf Hf O Hf Hf O O Hf Hf O O O O O O O O O Hf O O Hf Hf O O O O O O O Hf O O O Hf Hf Hf O Hf Hf O O O Hf O O O Hf O O O Hf O Hf O Hf O Ta O Tl Tl O O Tl O O O O Ta Ta O O O Ta Tl O O", "tags": "11101010110011101010101001111111010100000111000000000001100111001111000111221212221211212222211111112212122121221211212111211122221221122111212211111111111111111111", "positions_angstrom": [[1.512, 5.524, 14.175], [7.71, 8.086, 9.898], [9.716, 2.323, 12.085], [5.884, 2.443, 5.559], [0.754, 2.444, 11.604], [0.564, 1.267, 5.474], [7.251, 1.588, 12.134], [8.22, 1.629, 8.359], [8.913, 6.112, 9.519], [3.088, 6.047, 10.269], [4.979, 0.571, 7.324], [3.121, 4.092, 7.742], [9.193, 10.384, 11.294], [0.507, 9.254, 9.72], [1.192, 3.956, 11.895], [8.508, 2.124, 5.319], [2.685, 10.105, 14.181], [9.2, 8.319, 5.936], [1.677, 8.382, 9.036], [8.0, 7.351, 5.33], [5.479, 0.619, 10.007], [5.835, 0.018, 8.577], [10.35, 9.257, 11.206], [1.862, 1.843, 8.836], [3.276, 1.653, 5.69], [4.408, 8.054, 8.966], [8.393, 2.021, 9.884], [3.26, 4.845, 9.188], [3.03, 5.637, 11.821], [2.216, 4.732, 12.92], [9.737, 7.806, 11.567], [1.804, 6.937, 9.792], [7.012, 6.582, 7.607], [8.493, 6.979, 10.902], [3.934, 6.487, 6.229], [3.151, 9.056, 9.211], [9.583, 1.3, 7.556], [5.411, 6.386, 5.534], [4.66, 1.943, 6.509], [0.157, 7.94, 5.287], [6.974, 6.236, 6.006], [1.032, 9.468, 12.287], [3.211, 1.791, 9.722], [8.612, 1.394, 11.363], [1.915, 0.639, 7.744], [9.534, 1.0, 5.952], [1.792, 3.168, 7.874], [2.84, 7.321, 5.369], [8.152, 7.243, 8.567], [7.395, 0.229, 8.171], [2.162, 9.77, 5.484], [4.149, 7.168, 7.67], [7.429, 4.682, 5.688], [3.195, 5.057, 6.454], [1.643, 8.293, 5.866], [3.471, 10.408, 11.64], [4.446, 6.984, 10.185], [9.048, 9.944, 5.685], [7.467, 2.858, 7.601], [7.67, 6.187, 11.972], [4.717, 2.24, 11.83], [4.172, 1.116, 10.816], [4.41, 3.12, 7.598], [1.981, 0.748, 6.099], [5.9, 2.024, 12.934], [0.749, 1.969, 10.023], [5.683, 8.928, 8.644], [1.653, 1.484, 12.528], [7.337, 3.072, 5.993], [9.196, 7.953, 7.539], [1.437, 8.235, 7.463], [2.234, 10.485, 12.696], [4.338, 0.582, 19.282], [1.214, 3.035, 15.859], [2.735, 0.527, 22.88], [0.982, 6.926, 23.304], [4.447, 4.905, 15.846], [2.738, 9.774, 21.296], [8.002, 0.688, 19.417], [6.236, 9.781, 21.292], [9.734, 0.528, 22.878], [6.235, 7.254, 21.493], [9.73, 10.089, 19.163], [6.235, 0.531, 22.877], [8.009, 5.927, 19.516], [9.671, 3.481, 17.649], [6.235, 2.004, 21.487], [8.03, 2.174, 17.945], [7.986, 8.368, 21.776], [7.986, 4.485, 23.249], [6.235, 5.78, 22.881], [0.987, 3.113, 21.778], [4.486, 4.485, 23.253], [0.976, 3.364, 19.518], [8.01, 7.39, 18.12], [0.829, 2.18, 17.75], [7.277, 5.312, 15.273], [6.326, 6.281, 17.702], [0.933, 8.632, 19.602], [2.788, 8.508, 17.879], [0.985, 4.483, 23.25], [9.736, 7.249, 21.484], [4.573, 10.381, 16.387], [7.988, 6.928, 23.303], [7.982, 8.665, 19.696], [7.986, 3.118, 21.776], [2.735, 7.246, 21.49], [4.076, 7.916, 15.83], [4.484, 8.366, 21.78], [9.752, 4.829, 19.157], [7.986, 9.736, 23.251], [0.984, 9.733, 23.247], [7.944, 3.401, 19.621], [2.735, 1.996, 21.489], [9.712, 0.971, 17.557], [6.28, 1.023, 17.695], [4.483, 6.926, 23.308], [6.176, 4.799, 19.169], [9.736, 1.999, 21.489], [9.654, 8.682, 17.724], [4.525, 3.432, 19.61], [2.72, 4.668, 19.171], [4.485, 3.117, 21.778], [4.726, 7.536, 17.813], [4.61, 8.589, 19.632], [2.605, 9.995, 19.259], [2.735, 5.777, 22.882], [6.235, 4.532, 21.294], [4.484, 1.676, 23.304], [4.486, 9.735, 23.253], [4.214, 1.738, 17.577], [7.984, 1.678, 23.302], [9.733, 9.777, 21.293], [2.863, 3.321, 17.607], [6.222, 10.077, 19.236], [9.736, 4.526, 21.292], [0.985, 1.675, 23.308], [2.409, 0.597, 17.266], [0.848, 7.407, 17.82], [4.259, 5.928, 19.0], [9.735, 5.779, 22.876], [6.374, 8.751, 17.731], [0.986, 8.363, 21.775], [2.737, 4.525, 21.297], [2.52, 4.404, 15.67], [4.839, 2.333, 15.831], [6.388, 4.549, 10.755], [9.406, 3.843, 14.617], [1.059, 5.926, 19.32], [2.013, 5.762, 16.923], [6.254, 7.368, 14.028], [6.484, 3.664, 17.541], [6.143, 3.426, 13.665], [1.223, 8.42, 15.958], [7.372, 9.652, 15.334], [6.3, 0.538, 15.623], [2.89, 9.347, 15.937], [3.12, 3.778, 13.837], [9.662, 6.215, 17.577], [0.992, 0.708, 19.361], [6.086, 3.963, 15.588], [9.96, 7.453, 14.505], [5.608, 0.738, 13.84], [7.493, 2.142, 15.758]]}, "run_times": ["melt and quench of 2 cells with the learned potential PET-MAD, 64 runs (164 atoms): 2,117 to 5,622 s each on 4 vCPUs (AMD EPYC, Intel Xeon).", "r²SCAN relaxation, 128 runs (164 atoms): 115 to 777 s each on 16 vCPUs (AMD EPYC, Intel Xeon).", "HSE06 single point, 4 runs (164 atoms): 643 to 810 s each on 16 vCPUs (AMD EPYC)."]}